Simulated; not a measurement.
{"formula": "InGaF4", "space_group": "Cmcm", "property": "Bader charges", "method": {"name": "r²SCAN, with Bader's analysis of the density", "program": "our DFT code", "known_error": "In our tests on over 100 crystals, our DFT code's and VASP's mean charges of an element differed by 0.01 e in the median, and by about 0.3 e at most, in perchlorates, where our DFT code's match a calculation with all the electrons."}, "notes": ["A Bader charge is not an oxidation state: in a salt it's usually smaller, and in an alloy it also counts how the atoms share the space.", "Our own script averages the atoms' charges, and gives any maximum of the density on a bond between two like atoms of a non-metal or metalloid to those atoms.", "The remaining notes are on the crystal's structure and ground state.", "The gap of a halide in r²SCAN is typically 25 to 35% too narrow, by our tests."], "structure": {"cell": {"a": 3.829, "b": 13.172, "c": 7.503}, "sites": [["In", "4c", 0, 0.2729, 0.25], ["Ga", "4a", 0, 0, 0], ["F", "4b", 0, 0.5, 0], ["F", "4c", 0, 0.0336, 0.25], ["F", "8f", 0, 0.1372, 0.5527]], "relaxed_in": "r²SCAN", "starting_structure": "a calculated one, made by putting other elements into a structure from the Materials Project or the Crystallography Open Database and relaxing it with the learned potential PET-OMat"}, "values": {"mean_charges_e": {"In": 0.95, "Ga": 2.22, "F": -0.79}, "mean_basin_volumes_Å3": {"In": 29.1, "Ga": 6.5, "F": 14.6}}, "ground_state": {"method": "r²SCAN", "program": "our DFT code", "energy_above_hull_meV_per_atom": 29, "magnetic_order": "none"}, "notes_on_the_results": {"notes": ["The remaining notes are on the crystal's structure and ground state.", "The crystal lies 29 meV per atom above another structure of this formula, one from OQMD in space group C2/c."]}, "run_times": {"this_property": ["Our DFT code, r²SCAN single point with Bader charges (12 atoms, 240 k-points): 15 s on 4 vCPUs (AMD EPYC)."]}}